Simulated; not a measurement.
{"formula": "Tl2Ni2TeO6", "space_group": "C2/m", "property": "orbital make-up of the electronic states", "method": {"name": "r²SCAN+U (U = 2.4 eV on Ni), with Löwdin's projections of the states", "program": "our DFT code", "known_error": "In our tests on eleven compounds of Cr to Ni, VASP's U, which acts on other orbitals than our DFT code's, gave the d states 1 to 9 points more of the valence edge, in one made the lowest empty state another band's, and moved the d states' centre up by up to 0.4 eV and the anion's p down by up to 0.6 in the five where those were compared, while another choice of orbitals often changes a share by 10 to 60% of itself."}, "notes": ["Our DFT code projects the states on free atoms' orbitals, made orthogonal by Löwdin's method, and our own script averages over energy, so counts and shares are approximate.", "A shell's centre is the mean energy of the middle 80% of its filled states, over all its element's atoms, and its marks are the means around their 10% and 90% points. Its count includes its share of the bonds, so a formally empty shell has one too.", "What a shell has below the lowest energy that is counted, as in the 2s bands of N, O and F, is left out, so its count can be short.", "Energies are from the valence-band top, and states are counted down to −12 eV, or −17 for Tl 6s and Te 5s. A shell may have gaps between its marks, so its centre is a mean and needn't be a level. Weight in a distant band can pull a mark far out, and the centre too.", "The U lowers the filled states of the shell that it acts on and raises the empty ones, so these figures depend on its size.", "The shares of the highest filled and the lowest empty state are means over any states that are degenerate with them. Those within 0.3 eV can differ, since a flatter band nearby can outweigh that state.", "The rest of the states lies in shells that aren't named, such as most elements' outer s, or in no orbital, as between the atoms. Most metals' empty p shells aren't projected on, so their neighbours' counts and shares take in part of that weight.", "These states are calculated without spin–orbit coupling, which would split Te 5p and Tl 6p.", "The remaining notes are on the crystal's structure and ground state.", "In our tests on oxides of divalent Mn or Ni, the gap in r²SCAN with a U was mostly too narrow, by up to 1.8 eV.", "With spin–orbit coupling a gap in r²SCAN+U is usually too narrow, so it needn't be nearer the real one than the gap without.", "r²SCAN+U can choose the wrong magnetic order, or give one to a crystal that really has none."], "values": {"filled_shells": {"Tl 6s": {"electrons_per_atom": 1.6, "centre_eV": -4.07, "lower_mark_eV": -6.8, "upper_mark_eV": -0.7}, "Tl 6p": {"electrons_per_atom": 0.8, "centre_eV": -4.01, "lower_mark_eV": -7.1, "upper_mark_eV": -1.3}, "Ni 3d": {"electrons_per_atom": 8.2, "centre_eV": -2.8, "lower_mark_eV": -5.2, "upper_mark_eV": -1.1}, "Te 5s": {"electrons_per_atom": 0.7, "centre_eV": -9.82, "lower_mark_eV": -10.3, "upper_mark_eV": -8.2}, "Te 5p": {"electrons_per_atom": 1.3, "centre_eV": -5.82, "lower_mark_eV": -6.5, "upper_mark_eV": -3.4}, "O 2p": {"electrons_per_atom": 5.0, "centre_eV": -3.11, "lower_mark_eV": -6.2, "upper_mark_eV": -0.9}}, "shares_within_0.3_eV_of_the_valence_band_top_percent": {"O 2p": 58, "Tl 6s": 23, "Ni 3d": 15, "Tl 6p": 3, "the rest": 2}, "shares_within_0.3_eV_of_the_conduction_band_bottom_percent": {"Tl 6p": 76, "O 2p": 13, "Ni 3d": 1, "Te 5p": 1, "the rest": 8}, "shares_of_the_highest_filled_state_percent": {"Tl 6s": 48, "O 2p": 40, "Ni 3d": 9, "Tl 6p": 2, "Te 5p": 1, "the rest": 1}, "shares_of_the_lowest_empty_state_percent": {"Tl 6p": 76, "O 2p": 12, "Te 5p": 1, "Ni 3d": 1, "the rest": 9}}, "structure": {"cell": {"a": 5.32, "b": 9.175, "c": 6.824, "beta": 107.45}, "sites": [["Tl", "4g", 0, 0.1712, 0], ["Ni", "4h", 0, 0.3334, 0.5], ["Te", "2c", 0, 0, 0.5], ["O", "4i", 0.2493, 0, 0.3402], ["O", "8j", 0.2158, 0.1559, 0.6596]], "relaxed_in": "r²SCAN+U (U = 2.4 eV on Ni)", "starting_structure": "a calculated one from the Alexandria database"}, "ground_state": {"method": "r²SCAN+U", "program": "our DFT code", "energy_above_hull_meV_per_atom": 15, "magnetic_order": "antiferromagnetic"}, "run_times": {"this_property": ["Our DFT code, r²SCAN+U single point with density of states (22 atoms, 80 k-points, 704-point k-mesh for the density of states, spin-polarised): 95 s on 16 vCPUs (Intel Xeon)."]}}